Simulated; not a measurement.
{"formula": "CuV4Te8", "space_group": "F-43m", "property": "band gap", "method": {"name": "HSE06, without phonons or spin–orbit coupling", "program": "dft", "known_error": "In our tests HSE06 and r²SCAN disagreed on which magnets are half-metals, as on Co₂MnSi and Co₂FeSi, and we have no test of one spin's gap against measurement."}, "notes": ["HSE06 exaggerates a metal's splitting of the spins, and can make a half-metal of one that really has no such gap, or no moments.", "The calculation keeps the crystal's symmetry, so it could miss a gap that needs orbitals or charges to order, or atoms to pair.", "The remaining notes are on the crystal's structure and ground state.", "r²SCAN+rVV10 can give a metal moments that are too large, or that the real one lacks, and can choose the wrong order."], "values": {"band_gap_eV": 0.0, "gap_of_one_spin_eV": 0.87}, "structure": {"cell": {"a": 10.909}, "sites": [["Cu", "4a", 0, 0, 0], ["V", "16e", 0.391, 0.391, 0.391], ["Te", "16e", 0.1343, 0.1343, 0.1343], ["Te", "16e", 0.632, 0.632, 0.632]], "relaxed_in": "r²SCAN+rVV10", "starting_structure": "a calculated one from the Alexandria database"}, "ground_state": {"method": "r²SCAN+rVV10", "program": "dft", "energy_above_hull_meV_per_atom": 49, "band_gap_eV": 0.0, "band_gap_with_spin_orbit_eV": 0.0, "magnetic_order": "ferromagnetic"}, "notes_on_the_results": {"notes": ["It is a half-metal in HSE06: the majority spin has a gap of 0.87 eV, with the Fermi level about 0.2 eV above the gap's lower edge.", "In r²SCAN+rVV10 it isn't a half-metal."]}, "run_times": {"this_property": ["HSE06 single point with band energies (13 atoms, 4×4×4 k-mesh, bands at 5 k-points, spin-polarised): 2.5 min on 16 vCPUs (Intel Xeon).", "HSE06 single point with band energies (13 atoms, 4×4×4 k-mesh, bands at 5 k-points, spin-polarised): 1.9 min on 32 vCPUs (Intel Xeon).", "PBEsol+U single point, 3 runs (13 atoms, 2×2×2 k-mesh, spin-polarised): 9 to 93 s each on 4 vCPUs (Intel Xeon), summing to 1.9 min.", "PBEsol+U search for the lowest filling of the orbitals (13 atoms, 2×2×2 k-mesh, spin-polarised, light settings): 1.9 min on 4 vCPUs (Intel Xeon).", "PBEsol+U single point, 2 runs (13 atoms, 2×2×2 k-mesh, spin-polarised): 17 s to 5.4 min each on 4 vCPUs (Intel Xeon).", "Together these used 2.3 vCPU-hours."]}}